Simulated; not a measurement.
{"series": "Guests making the same hops into vacancies of amorphous Ru₅₀Zr₅₀, in which only the guest changes", "guest": "Sb", "host": "amorphous Ru₅₀Zr₅₀", "what": "One Sb atom on a site of Ru or Zr, hopping into a vacancy of that site's element beside it. A real glass needn't diffuse by vacancies, which can close up, above all when it's warm.", "method": "Plane-wave PAW DFT in our DFT code, in neutral cells at the host's own lattice, with a Gaussian smearing of 0.1 eV and no vibrational terms. r²SCAN relaxed the atoms to about 0.025 eV/Å, and ran climbing-image elastic bands to 0.06, at the one k-point (¼, ¼, ¼) and without the program's default test that a top has only one unstable direction. Its energies are single points with a search for lower electronic states, on a shifted 2×2×2 mesh, with a smooth cutoff centred on 510 eV, and are extrapolated to no smearing. PBEsol and RPBE have the same structures, scaled to the host's volume in that functional, with no relaxation or search of their own, so a very low barrier can come out negative. They start from r²SCAN's state, or for a foreign guest from V to Ni afresh, with a moment on it.", "search": "The learned potential PET-MAD-S 1.6 tried 24 random vacancies, each with up to three of its nearest like atoms. 14 stayed open at both ends of a hop with a barrier, and each took its easiest such hop. r²SCAN ran 12 of them for the host's own atom, and these are among those that it confirmed. So they aren't a fair sample of all its sites, and probably favour that atom over a guest. A guest starts from that atom's band. The potential also relaxed three bowed paths for it, and r²SCAN ran the lowest that went another way, if that was about as low. Other neighbours' hops, and the vacancy's way back round the guest, weren't tried.", "definitions": "The substitution energy is that of exchanging a host atom for the guest, with both elements as reservoirs. It and the binding count from any lower state to which the host relaxed once its atom was put back (host_settled_by_eV). A vacancy's formation energy is against its own element too. The binding is positive where the guest makes the vacancy cheaper to form. The barrier is the path's top over its start. The activation over the host's own atom is the guest's barrier, less that atom's on the same hop and less the binding. An element's reference is its crystal, relaxed in each functional: rhombohedral Sb; hexagonal close-packed Ru; hexagonal close-packed Zr. A rate is (kT/h) exp(−barrier/kT), with that prefactor assumed, for a guest that is already at the start. It ignores the hop back, and so is no rate of diffusion. Neighbours lie within 0.45 Å of the sum of the two covalent radii. Charges and volumes are Bader's, and are null where the program warned of unstable basins at or beside the guest, and for Be, whose charges proved erratic. Moments are Hirshfeld's, and in a host that is otherwise no magnet a small one on the cell alone may be an artefact. atoms_near lists those within 3.6 Å of the guest, by their x, y and z from it in Å. band is at the one k-point, and gives each image's distance of the guest from its start in Å, and its energy in eV. Of the other bands, an unfinished one was usually stopped as too high, so its top is no saddle, and one to no well ends under 0.05 eV below its top. band's_warnings are the program's own codes. estimated_change_at_a_relaxed_volume_eV comes from the pressures and the bulk modulus, and isn't included in any value.", "lab_check": "This missed its check. In 14 cases in glasses of metals alone, changes between guests in the main method's mean activation over the host's own atom were set against those in measured activation energies of diffusion (Hahn et al., 1987; Dörner and Mehrer, 1991; Sharma et al., 1994; Faupel et al., 2003). They were off by a mean of 0.28 eV, or 99% of their measured size, and 3 of the 6 over 0.3 eV had the right sign. No barrier, binding, substitution energy or vacancy's energy was checked by itself.", "known_errors": "Sites differ, and one guest's barriers in one host scatter by a median 60% of their mean. A missed path leaves a barrier too high. Twice as many bowed paths from another seed moved 48 barriers by a mean of 0.000 eV (0.0% of their mean size). Going from the one k-point to the mesh moved 1309 barriers of voids and vacancies by a mean of 0.05 eV (5% of their mean size), and a 3×3×3 mesh then moved 16 voids' barriers by a mean of 0.02 eV (1% of their mean size). VASP's r²SCAN, on the same structures, differed from 23 barriers by a mean of 0.005 eV (0.5% of their mean size). The test of a top's order left 13 voids' barriers unchanged, 12 of them in metallic glasses. Three more, in trial cells of nitrides, gave no comparison, as the repeat found a lower start. No larger cell was tried.", "the_host": {"cells": "3 periodic cells with no surface, chosen from four or five for a low energy and no strong Bragg peak, though so small a cell can be partly ordered or demixed. Learned potentials quenched them from the melt (NEP89, under 1 GPa, at about 7 and 30 K/ps; PET-MAD-S 1.6 at about 50 K/ps). The learned PET-MAD-S 1.6 annealed each briefly and kept whichever of 570 or more local disturbances, swaps of unlike atoms among them, lowered it, and r²SCAN relaxed it to about zero stress. Such a glass can still settle further, and a deposited film can be more porous, less pure or crystalline.", "atoms_in_a_cell": {"Ru": 50, "Zr": 50}, "in_r²SCAN_without_spin": {"density_g_cm3": 8.82, "one_cell's_rough_bulk_modulus_GPa": 170, "states_at_the_Fermi_level_per_eV_and_atom": 0.71}}, "over_the_hops": {"on_Ru_sites": {"substitution_energy_eV": {"count": 3, "mean": {"r²SCAN": -0.52, "PBEsol": -0.58, "RPBE": -0.32}, "r²SCAN's_range": [-0.97, -0.22], "r²SCAN's_standard_error": 0.23, "methods'_agreement_beyond_0.05_eV": {"on_each_member's_sign": {"agree": 2, "disagree": 0, "too_close_to_tell": 1}, "on_each_pair's_order": {"agree": 3, "disagree": 0}}}, "binding_to_the_vacancy_eV": {"count": 3, "mean": {"r²SCAN": 0.16, "PBEsol": 0.13, "RPBE": 0.17}, "r²SCAN's_range": [-0.04, 0.3], "r²SCAN's_standard_error": 0.1, "methods'_agreement_beyond_0.05_eV": {"on_each_member's_sign": {"agree": 2, "disagree": 0, "too_close_to_tell": 1}, "on_each_pair's_order": {"agree": 2, "disagree": 0, "too_close_to_tell": 1}}}, "barrier_eV": {"count": 3, "mean": {"r²SCAN": 0.96, "PBEsol": 0.93, "RPBE": 0.85}, "r²SCAN's_range": [0.43, 1.3], "r²SCAN's_standard_error": 0.27, "methods'_agreement_beyond_0.05_eV": {"on_each_member's_sign": {"agree": 3, "disagree": 0}, "on_each_pair's_order": {"agree": 3, "disagree": 0}}}, "activation_over_the_host's_own_atom_eV": {"count": 3, "mean": {"r²SCAN": -0.19, "PBEsol": -0.23, "RPBE": -0.26}, "r²SCAN's_range": [-0.3, -0.13], "r²SCAN's_standard_error": 0.05, "methods'_agreement_beyond_0.05_eV": {"on_each_member's_sign": {"agree": 3, "disagree": 0}, "on_each_pair's_order": {"agree": 2, "disagree": 0, "too_close_to_tell": 1}}}}, "on_Zr_sites": {"substitution_energy_eV": {"count": 1, "mean": {"r²SCAN": 0.65, "PBEsol": 0.59, "RPBE": 0.74}, "methods'_agreement_beyond_0.05_eV": {"on_each_member's_sign": {"agree": 1, "disagree": 0}}}, "binding_to_the_vacancy_eV": {"count": 1, "mean": {"r²SCAN": 0.25, "PBEsol": 0.3, "RPBE": 0.26}, "methods'_agreement_beyond_0.05_eV": {"on_each_member's_sign": {"agree": 1, "disagree": 0}}}, "barrier_eV": {"count": 1, "mean": {"r²SCAN": 0.25, "PBEsol": 0.32, "RPBE": 0.26}, "methods'_agreement_beyond_0.05_eV": {"on_each_member's_sign": {"agree": 1, "disagree": 0}}}, "activation_over_the_host's_own_atom_eV": {"count": 1, "mean": {"r²SCAN": -0.34, "PBEsol": -0.3, "RPBE": -0.33}, "methods'_agreement_beyond_0.05_eV": {"on_each_member's_sign": {"agree": 1, "disagree": 0}}}}}, "hops": [{"hop": 1, "cell": 1, "between_sites_of": "Ru", "barrier_eV": {"r²SCAN": 0.43, "PBEsol": 0.44, "RPBE": 0.41}, "end_over_start_eV": {"r²SCAN": 0.37, "PBEsol": 0.37, "RPBE": 0.36}, "substitution_energy_eV": {"r²SCAN": -0.97, "PBEsol": -1.03, "RPBE": -0.73}, "binding_to_the_vacancy_eV": {"r²SCAN": 0.2, "PBEsol": 0.23, "RPBE": 0.25}, "activation_over_the_host's_own_atom_eV": {"r²SCAN": -0.3, "PBEsol": -0.35, "RPBE": -0.35}, "barrier_of_the_host's_own_atom_eV": {"r²SCAN": 0.53, "RPBE": 0.5}, "vacancy's_formation_energy_with_no_guest_eV": {"r²SCAN": 1.42, "PBEsol": 1.46, "RPBE": 1.37}, "log10_of_the_hop's_rate_per_s": {"100 °C": {"r²SCAN": 7.1, "PBEsol": 6.9, "RPBE": 7.4, "spread": 0.5}, "400 °C": {"r²SCAN": 9.9, "PBEsol": 9.8, "RPBE": 10.1, "spread": 0.3}}, "in_r²SCAN": {"with_no_vacancy": {"distance_from_the_site_Å": 0.3, "neighbours": {"Ru": {"count": 4, "shortest_Å": 2.67, "mean_Å": 2.71}, "Zr": {"count": 7, "shortest_Å": 2.98, "mean_Å": 3.14}}, "charge_e": -0.66, "volume_Å³": 23.9, "moment_μB": 0.0}, "at_the_start": {"neighbours": {"Ru": {"count": 3, "shortest_Å": 2.66, "mean_Å": 2.79}, "Zr": {"count": 6, "shortest_Å": 2.92, "mean_Å": 3.08}}, "charge_e": -0.9, "volume_Å³": 27.8, "moment_μB": 0.0, "atoms_near": "Ru 1.54 -1.36 1.70; Ru -2.73 -0.75 0.17; Ru -2.21 1.80 -0.40; Zr 0.54 2.81 -0.59; Zr -1.65 -0.16 -2.55; Zr -0.85 -2.73 -1.16; Zr -1.19 -2.13 1.92; Zr 1.19 1.53 2.44; Zr 2.33 -1.96 -0.93"}, "at_the_top": {"neighbours": {"Ru": {"count": 2, "shortest_Å": 2.68, "mean_Å": 2.84}, "Zr": {"count": 7, "shortest_Å": 2.85, "mean_Å": 3.09}}, "charge_e": -1.08, "volume_Å³": 28.7, "moment_μB": 0.0, "atoms_near": "Ru 0.07 -1.76 2.02; Zr 1.05 -2.55 -0.72; Zr -1.24 2.56 -0.26; Zr 0.02 -0.15 -2.94; Zr -0.59 1.09 2.70; Ru 1.01 2.36 -1.54; Zr 2.90 0.11 -1.28; Zr 2.38 -0.04 2.18; Ru 0.74 3.04 1.39; Zr -2.96 -0.53 -1.94"}, "moving_most_across_the_top": "the guest", "at_the_end": {"neighbours": {"Ru": {"count": 4, "shortest_Å": 2.74, "mean_Å": 2.92}, "Zr": {"count": 7, "shortest_Å": 2.96, "mean_Å": 3.02}}, "charge_e": -1.1, "volume_Å³": 26.2, "moment_μB": 0.0}, "jump_Å": 2.24, "neighbours_left_behind": 4, "other_atoms_that_moved_over_1_Å": ["Zr 1.4"], "band": [[0.0, 0.0], [0.1, 0.01], [0.2, 0.05], [0.7, 0.38], [1.1, 0.53], [1.5], [1.9], [1.9, 0.52], [2.1, 0.47], [2.2, 0.43]], "moved_with_spin": false, "rise_in_the_cell's_pressure_from_start_to_top_GPa": 0.01, "estimated_change_at_a_relaxed_volume_eV": {"barrier": 0.0}}, "notes_on_the_results": {"doubts": ["At the end, a host atom lies over 1 Å from its place in the hop of the host's own atom."]}}, {"hop": 2, "cell": 1, "between_sites_of": "Ru", "barrier_eV": {"r²SCAN": 1.17, "PBEsol": 1.1, "RPBE": 1.02}, "end_over_start_eV": {"r²SCAN": 0.84, "PBEsol": 0.77, "RPBE": 0.73}, "substitution_energy_eV": {"r²SCAN": -0.38, "PBEsol": -0.43, "RPBE": -0.19}, "binding_to_the_vacancy_eV": {"r²SCAN": 0.3, "PBEsol": 0.23, "RPBE": 0.26}, "activation_over_the_host's_own_atom_eV": {"r²SCAN": -0.15, "PBEsol": -0.14, "RPBE": -0.19}, "barrier_of_the_host's_own_atom_eV": {"r²SCAN": 1.02, "PBEsol": 1.01}, "vacancy's_formation_energy_with_no_guest_eV": {"r²SCAN": 0.53, "PBEsol": 0.53, "RPBE": 0.5}, "log10_of_the_hop's_rate_per_s": {"100 °C": {"r²SCAN": -2.9, "PBEsol": -2.0, "RPBE": -0.8, "spread": 2.1}, "400 °C": {"r²SCAN": 4.4, "PBEsol": 4.9, "RPBE": 5.5, "spread": 1.1}}, "in_r²SCAN": {"with_no_vacancy": {"distance_from_the_site_Å": 0.2, "neighbours": {"Ru": {"count": 3, "shortest_Å": 2.67, "mean_Å": 2.74}, "Zr": {"count": 7, "shortest_Å": 2.87, "mean_Å": 2.97}}, "charge_e": -0.96, "volume_Å³": 24.4, "moment_μB": 0.0}, "at_the_start": {"neighbours": {"Ru": {"count": 2, "shortest_Å": 2.82, "mean_Å": 2.82}, "Zr": {"count": 7, "shortest_Å": 2.88, "mean_Å": 2.97}}, "charge_e": -1.24, "volume_Å³": 28.5, "moment_μB": 0.0, "atoms_near": "Ru 0.65 1.92 1.95; Ru 2.16 -1.78 -0.34; Zr 2.20 1.85 -0.17; Zr -0.60 -2.77 0.68; Zr -1.54 0.05 2.52; Zr 1.22 -0.82 -2.57; Zr -2.65 -0.62 -1.29; Zr 1.93 -0.90 2.13; Zr -1.67 2.54 -0.16"}, "at_the_top": {"neighbours": {"Zr": {"count": 8, "shortest_Å": 2.81, "mean_Å": 3.1}}, "charge_e": -1.36, "volume_Å³": 31.1, "moment_μB": 0.0, "atoms_near": "Zr -1.38 2.24 1.01; Zr 1.74 -1.61 -1.53; Zr -2.47 -1.29 -0.46; Zr 2.48 1.09 0.96; Zr -0.98 0.57 -3.04; Zr 0.05 -3.00 1.25; Ru -2.99 1.26 -1.00; Zr -0.99 -0.36 3.26; Zr 2.20 1.63 -2.21; Ru 1.19 1.25 3.16"}, "moving_most_across_the_top": "the guest", "at_the_end": {"neighbours": {"Ru": {"count": 1, "shortest_Å": 2.87, "mean_Å": 2.87}, "Zr": {"count": 7, "shortest_Å": 2.78, "mean_Å": 2.95}}, "charge_e": -1.34, "volume_Å³": 29.5, "moment_μB": 0.0}, "jump_Å": 2.19, "neighbours_left_behind": 5, "other_atoms_that_moved_over_1_Å": [], "band": [[0.0, 0.0], [0.1, 0.15], [0.3, 0.46], [0.7, 0.88], [1.2, 1.08], [1.8, 0.92], [2.2, 0.79]], "moved_with_spin": false, "rise_in_the_cell's_pressure_from_start_to_top_GPa": 0.05, "estimated_change_at_a_relaxed_volume_eV": {"barrier": 0.0}}}, {"hop": 3, "cell": 2, "between_sites_of": "Zr", "barrier_eV": {"r²SCAN": 0.25, "PBEsol": 0.32, "RPBE": 0.26}, "end_over_start_eV": {"r²SCAN": -0.05, "PBEsol": 0.0, "RPBE": -0.02}, "substitution_energy_eV": {"r²SCAN": 0.65, "PBEsol": 0.59, "RPBE": 0.74}, "binding_to_the_vacancy_eV": {"r²SCAN": 0.25, "PBEsol": 0.3, "RPBE": 0.26}, "activation_over_the_host's_own_atom_eV": {"r²SCAN": -0.34, "PBEsol": -0.3, "RPBE": -0.33}, "barrier_of_the_host's_own_atom_eV": {"r²SCAN": 0.35, "PBEsol": 0.32, "RPBE": 0.33}, "vacancy's_formation_energy_with_no_guest_eV": {"r²SCAN": 3.12, "PBEsol": 3.28, "RPBE": 2.94}, "log10_of_the_hop's_rate_per_s": {"100 °C": {"r²SCAN": 9.5, "PBEsol": 8.6, "RPBE": 9.4, "spread": 0.9}, "400 °C": {"r²SCAN": 11.3, "PBEsol": 10.8, "RPBE": 11.2, "spread": 0.5}}, "in_r²SCAN": {"with_no_vacancy": {"distance_from_the_site_Å": 0.2, "neighbours": {"Ru": {"count": 7, "shortest_Å": 2.68, "mean_Å": 2.92}, "Zr": {"count": 6, "shortest_Å": 2.95, "mean_Å": 3.21}}, "charge_e": -0.23, "volume_Å³": 21.6, "moment_μB": 0.0}, "at_the_start": {"neighbours": {"Ru": {"count": 7, "shortest_Å": 2.69, "mean_Å": 2.89}, "Zr": {"count": 5, "shortest_Å": 3.1, "mean_Å": 3.23}}, "charge_e": -0.13, "volume_Å³": 22.4, "moment_μB": 0.0, "atoms_near": "Ru -2.66 -0.24 -0.35; Ru 0.74 -1.89 -1.83; Ru -1.50 2.33 0.26; Ru 1.81 0.00 2.15; Ru 1.56 0.97 -2.32; Ru 2.90 1.01 -0.07; Zr 0.69 2.46 1.75; Zr 2.35 -2.03 0.59; Ru 0.12 -2.15 2.35; Zr -1.84 1.12 -2.43; Zr -1.45 -2.95 0.28; Zr 0.45 3.03 -1.38"}, "at_the_top": {"neighbours": {"Ru": {"count": 5, "shortest_Å": 2.63, "mean_Å": 2.76}, "Zr": {"count": 4, "shortest_Å": 2.97, "mean_Å": 3.25}}, "charge_e": -0.14, "volume_Å³": 23.3, "moment_μB": 0.0, "atoms_near": "Ru -2.31 -0.21 -1.24; Ru 0.64 -2.15 1.49; Ru -1.07 2.40 -0.65; Ru 2.45 0.09 1.27; Zr 1.22 2.58 0.84; Ru 0.37 0.14 3.00; Zr -0.96 -2.90 -0.61; Ru 1.09 -1.77 -2.64; Zr 2.76 -1.98 -0.30; Ru 3.08 1.09 -1.15; Zr -1.55 1.85 2.57"}, "moving_most_across_the_top": "the guest", "at_the_end": {"neighbours": {"Ru": {"count": 7, "shortest_Å": 2.62, "mean_Å": 2.82}, "Zr": {"count": 4, "shortest_Å": 3.03, "mean_Å": 3.21}}, "charge_e": -0.09, "volume_Å³": 21.9, "moment_μB": 0.0}, "jump_Å": 2.24, "neighbours_left_behind": 7, "other_atoms_that_moved_over_1_Å": [], "band": [[0.0, 0.0], [0.2, 0.03], [0.5, 0.09], [1.0, 0.18], [1.5, 0.1], [1.9, -0.01], [2.2, -0.06]], "moved_with_spin": false, "rise_in_the_cell's_pressure_from_start_to_top_GPa": 0.13, "estimated_change_at_a_relaxed_volume_eV": {"barrier": 0.01}}}, {"hop": 4, "cell": 3, "between_sites_of": "Ru", "barrier_eV": {"r²SCAN": 1.3, "PBEsol": 1.25, "RPBE": 1.14}, "end_over_start_eV": {"r²SCAN": 0.45, "PBEsol": 0.54, "RPBE": 0.41}, "substitution_energy_eV": {"r²SCAN": -0.22, "PBEsol": -0.27, "RPBE": -0.05}, "binding_to_the_vacancy_eV": {"r²SCAN": -0.04, "PBEsol": -0.06, "RPBE": -0.01}, "activation_over_the_host's_own_atom_eV": {"r²SCAN": -0.13, "PBEsol": -0.19, "RPBE": -0.23}, "barrier_of_the_host's_own_atom_eV": {"r²SCAN": 1.46, "PBEsol": 1.49, "RPBE": 1.38}, "vacancy's_formation_energy_with_no_guest_eV": {"PBEsol": 0.85, "RPBE": 0.92}, "log10_of_the_hop's_rate_per_s": {"100 °C": {"r²SCAN": -4.6, "PBEsol": -4.0, "RPBE": -2.5, "spread": 2.1}, "400 °C": {"r²SCAN": 3.4, "PBEsol": 3.8, "RPBE": 4.6, "spread": 1.2}}, "in_r²SCAN": {"with_no_vacancy": {"distance_from_the_site_Å": 0.1, "neighbours": {"Ru": {"count": 3, "shortest_Å": 2.74, "mean_Å": 2.76}, "Zr": {"count": 8, "shortest_Å": 2.86, "mean_Å": 3.0}}, "charge_e": -1.07, "volume_Å³": 24.4, "moment_μB": 0.0}, "at_the_start": {"neighbours": {"Ru": {"count": 2, "shortest_Å": 2.74, "mean_Å": 2.77}, "Zr": {"count": 8, "shortest_Å": 2.87, "mean_Å": 2.99}}, "charge_e": -1.42, "volume_Å³": 27.9, "moment_μB": 0.0, "atoms_near": "Ru 0.39 2.64 0.60; Ru -2.18 1.72 0.43; Zr 2.16 0.84 1.68; Zr -2.42 -1.05 1.15; Zr -2.07 0.11 -2.05; Zr 0.73 -2.09 1.89; Zr 0.64 2.11 -1.95; Zr 2.55 -0.75 -1.50; Zr -0.61 -2.79 -1.38; Zr -0.66 0.69 3.08"}, "at_the_top": {"neighbours": {"Zr": {"count": 8, "shortest_Å": 2.75, "mean_Å": 3.1}}, "charge_e": -1.4, "volume_Å³": 31.6, "moment_μB": 0.0, "atoms_near": "Zr -1.41 -2.35 -0.09; Zr 2.81 0.06 -0.20; Zr 0.09 2.82 -0.50; Zr -2.71 0.85 -0.59; Zr 1.31 1.44 2.40; Zr -1.15 -0.85 -3.05; Zr -2.56 -0.24 2.38; Zr 0.36 -1.37 3.21; Ru 1.08 0.67 -3.35"}, "moving_most_across_the_top": "the guest", "at_the_end": {"neighbours": {"Ru": {"count": 1, "shortest_Å": 2.64, "mean_Å": 2.64}, "Zr": {"count": 7, "shortest_Å": 2.85, "mean_Å": 2.98}}, "charge_e": -1.42, "volume_Å³": 30.8, "moment_μB": 0.0}, "jump_Å": 2.81, "neighbours_left_behind": 6, "other_atoms_that_moved_over_1_Å": [], "band": [[0.0, 0.0], [0.0, 0.02], [0.1, 0.18], [0.2, 0.34], [0.5, 0.68], [1.1, 1.11], [1.6, 1.25], [2.2, 1.0], [2.6, 0.65], [2.8, 0.5], [2.8, 0.4]], "moved_with_spin": false, "rise_in_the_cell's_pressure_from_start_to_top_GPa": 0.16, "estimated_change_at_a_relaxed_volume_eV": {"barrier": 0.0}}}], "run_times": ["r²SCAN relaxations and elastic bands in our DFT code, for a hop into a vacancy, 5 runs (99 atoms): 32 to 54 s each on one H100.", "searches for lower electronic states, and single points in r²SCAN, PBEsol and RPBE, in our DFT code, 6 runs (99 to 100 atoms): 42 to 120 s each on one H200.", "a search for paths on the learned potential PET-MAD-S 1.6, 4 runs (99 atoms): 311 to 581 s each on 4 vCPUs (AMD EPYC, Intel Xeon).", "searches for lower electronic states, and single points in r²SCAN, PBEsol and RPBE, in our DFT code, 9 runs (99 to 100 atoms): 37 to 126 s each on one H100.", "r²SCAN relaxations in our DFT code, of a guest on the host's site, 4 runs (100 atoms): 218 to 315 s each on 8 vCPUs (AMD EPYC 9755, Intel Xeon 6975P-C).", "r²SCAN relaxations and elastic bands in our DFT code, for a hop into a vacancy, 3 runs (99 atoms): 30 to 33 s each on one H200.", "r²SCAN relaxation of an element's crystal in our DFT code, 3 runs (2 atoms): 12 to 18 s each on 8 vCPUs (AMD EPYC).", "PBEsol relaxation of an element's crystal in our DFT code, 3 runs (2 atoms): 8 to 12 s each on 8 vCPUs (AMD EPYC).", "RPBE relaxation of an element's crystal in our DFT code, 3 runs (2 atoms): 8 to 16 s each on 8 vCPUs (AMD EPYC)."]}